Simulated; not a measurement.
{"material": "amorphous SiO₂/largely crystalline HfO₂ with an oxide layer of 50% Ce and 50% Ti", "family": "dipole layers between amorphous silica and largely crystalline hafnia", "design": {"dopant": "Ti", "codopant": "Ce", "share": 50}, "added_cations_1e14_per_cm2": {"Ce": 3.63, "Ti": 3.63}, "method": "Learned potentials made this structure. NEP89 quenched the two films, and PET-MAD relaxed them, and then, with every mass set to 25 u, melted the middle of the stack at 5000 K, held it at 3200 K for 4.5 ps, cooled it to 1400 K in 9 ps and then to 100 K, and relaxed it. r²SCAN at 500 eV (PAW, Γ point, dipole correction) then relaxed it for up to 12 steps, towards 0.12 eV/Å. Atoms tagged 0 stayed where the potentials put them, and those tagged 2 moved as one body. The undoped stacks' and crystalline oxides' values were calculated beforehand in the DFT code, with the same PAW files. A threshold shift is the vacuum step of a blank, which is the same stack with a layer of HfO₂, less this stack's.", "check_against_measurements": "This method missed its check: for six elements, differences between mean shifts were 0.32 V off, where 0.25 was allowed and predicting no change gives 0.44. That supports a large change's direction, and not its size. The other quantities are unchecked. No measured shift was compared for Ce. Measured with Ti alone, in other stacks: about +0.25 V for 1 nm of its oxide (Maeng et al., Applied Physics Letters 96, 082905, 2010).", "limits": "There is no silicon channel, gate metal or fixed charge, and the layer was put at the interface by hand. The potentials have no explicit long-range electrostatics. PET-MAD's energies favour large dipoles more than r²SCAN's do, so it probably exaggerates differences between layers. The slab's free faces can set its gap. The melt's height is fixed by an assumed volume for each oxide, which the added thickness mostly repeats.", "note": "This is one small glass. Its step scatters from glass to glass by 0.6 to 1.2 V, depending on the layer, so only the mean of many is a prediction. A state's shares are as the DFT code divides it among the atoms, and another division would give other shares.", "zero_of_the_shifts": "The blank only adds HfO₂ to HfO₂, which should shift nothing, yet its vacuum step lies 0.26 ± 0.05 V from that of the stack with no layer, for an unknown cause. So the zero of these shifts is unsure by about that much, and those from the blank were mostly more negative than the measured ones.", "threshold_shift_of_all_cells_V": {"mean": -0.348, "standard_error": 0.055, "cells": 124, "mean_from_the_stack_with_no_layer": -0.085}, "r2SCAN": {"vacuum_step_hafnia_less_silica_eV": -0.17, "slab_gap_eV": 0.971, "highest_filled_state_shares": {"O": 0.96, "Si": 0.0, "Hf": 0.04, "Ce": 0.0, "Ti": 0.0}, "lowest_empty_state_shares": {"O": 0.03, "Si": 0.0, "Hf": 0.0, "Ce": 0.96, "Ti": 0.0}, "threshold_shift_V": -1.726, "largest_force_left_eV_per_angstrom": 0.102, "dopants": {"Ce": {"effective_coordination_number": 4.85, "oxygen_bond_angstrom": 2.239, "share_of_its_oxygens_on_Si": 0.42, "share_of_its_oxygens_on_Hf": 0.68}, "Ti": {"effective_coordination_number": 4.51, "oxygen_bond_angstrom": 1.893, "share_of_its_oxygens_on_Si": 0.35, "share_of_its_oxygens_on_Hf": 0.59}}, "Si_O_Si_bridges": 36, "oxygens_on_one_Si": 23, "O_O_bonds": 0}, "structure_from_the_learned_potentials": {"cell_angstrom": [10.5, 10.5, 29.0], "elements": "O O O O Si Si O Si Si Si Si O O Si O O O O Si O O O Si O O O Si Si O Si Si Si Si O O O O Si O O O Si O Si O O O O Si O O O O O O Si Si O Si O O O O O Si O O O O Si O O Hf O O O O O O O O O O O O O O Hf O Hf O Hf O O Hf O O O O O Hf Hf O Hf O O O O O Hf O Hf Hf Hf O Hf O Hf O Hf O O O O O O Hf Hf Hf O Hf O O O Hf Hf Hf O O O O Hf Hf O O Ce O O Ce O Ce O O O Ti O O Ti Ce O O O Ti O O Ti O O", "tags": "111001101011111101001001001001000101011101111011100000110100111010100101112111121122211222112212121121212222222112221212121211122212112121121112111111111111111111111111", "positions_angstrom": [[1.814, 5.163, 11.1], [7.05, 4.331, 18.784], [3.052, 9.873, 12.796], [1.158, 9.436, 7.121], [10.282, 9.322, 7.928], [8.862, 6.12, 12.133], [3.282, 7.778, 15.234], [3.871, 9.848, 6.436], [3.47, 2.156, 14.157], [7.702, 5.45, 6.387], [3.974, 0.151, 9.334], [6.156, 6.167, 10.896], [1.972, 7.507, 12.162], [7.328, 7.555, 14.314], [7.038, 1.054, 10.396], [4.112, 5.659, 12.455], [6.388, 6.367, 6.188], [0.889, 0.476, 12.319], [8.786, 3.986, 8.78], [4.925, 8.612, 6.266], [10.283, 4.513, 9.258], [4.45, 1.598, 8.757], [5.206, 7.167, 6.948], [10.455, 5.181, 15.403], [5.641, 7.363, 8.514], [8.546, 9.056, 5.348], [2.682, 8.063, 16.756], [4.771, 2.083, 7.244], [7.656, 3.997, 5.652], [1.216, 4.921, 9.694], [1.164, 9.407, 5.51], [3.706, 4.853, 7.844], [9.131, 0.048, 5.75], [4.799, 4.924, 9.02], [3.899, 6.18, 6.908], [8.157, 3.389, 10.09], [9.299, 10.493, 7.38], [7.398, 2.424, 11.162], [5.186, 9.808, 9.984], [6.003, 3.177, 11.566], [9.624, 7.906, 7.467], [9.268, 8.562, 10.709], [9.198, 5.475, 17.659], [0.596, 5.913, 14.105], [6.163, 9.971, 12.408], [0.422, 7.996, 5.101], [2.813, 0.492, 10.409], [7.753, 9.066, 10.44], [5.138, 6.395, 9.718], [3.931, 3.467, 7.012], [6.352, 2.299, 7.112], [4.395, 0.877, 6.2], [0.125, 0.099, 5.044], [2.744, 9.601, 5.251], [5.03, 1.646, 14.157], [2.446, 0.694, 11.987], [9.46, 7.758, 5.831], [9.832, 9.039, 12.155], [7.792, 2.586, 6.458], [8.871, 6.288, 5.611], [7.782, 3.852, 15.84], [8.34, 2.036, 12.428], [9.285, 6.894, 10.727], [8.246, 1.367, 5.468], [6.539, 10.074, 10.849], [8.867, 2.793, 7.669], [3.0, 2.122, 12.573], [2.251, 5.004, 8.542], [7.91, 5.144, 7.992], [2.926, 6.372, 11.599], [3.472, 9.816, 8.023], [10.276, 9.177, 9.544], [2.539, 0.793, 19.219], [1.331, 7.21, 17.055], [1.467, 9.506, 23.953], [7.494, 0.737, 18.538], [10.243, 5.576, 12.774], [8.028, 6.726, 15.512], [5.642, 6.426, 19.883], [6.71, 6.007, 23.956], [2.86, 9.476, 20.241], [2.642, 0.977, 14.886], [1.782, 7.755, 22.136], [9.525, 9.51, 23.904], [9.521, 6.015, 23.911], [5.657, 9.058, 20.005], [3.803, 7.716, 17.864], [5.562, 0.758, 23.525], [4.312, 4.265, 21.943], [8.154, 6.011, 22.434], [5.886, 2.48, 20.57], [4.01, 7.784, 19.788], [4.312, 0.758, 21.938], [7.037, 4.26, 22.14], [5.498, 4.315, 20.106], [7.036, 0.759, 22.14], [2.991, 5.97, 20.263], [4.268, 6.018, 23.901], [8.277, 6.089, 20.353], [8.047, 7.257, 12.925], [5.566, 4.259, 23.528], [9.627, 3.643, 16.451], [7.036, 7.76, 22.143], [5.953, 0.638, 19.941], [1.785, 0.758, 22.136], [9.564, 0.759, 21.95], [9.524, 2.509, 23.905], [6.71, 9.51, 23.956], [1.782, 4.262, 22.131], [2.9, 9.507, 22.42], [4.269, 9.51, 23.893], [9.27, 0.891, 19.548], [1.075, 9.009, 13.176], [0.319, 0.757, 23.531], [9.563, 4.262, 21.951], [5.561, 7.759, 23.529], [9.588, 2.792, 18.228], [0.32, 4.258, 23.532], [4.148, 3.931, 18.769], [0.317, 7.756, 23.534], [9.304, 8.914, 16.976], [1.466, 6.004, 23.954], [8.292, 9.578, 20.287], [1.466, 2.511, 23.947], [0.508, 4.815, 19.734], [7.078, 7.656, 17.881], [4.029, 5.807, 14.604], [2.902, 6.009, 22.423], [8.152, 9.509, 22.432], [4.269, 2.51, 23.892], [9.108, 4.351, 19.597], [6.71, 2.509, 23.952], [4.523, 5.35, 16.476], [2.44, 2.551, 20.228], [8.154, 2.509, 22.431], [1.271, 0.685, 16.276], [2.901, 2.511, 22.418], [10.339, 2.022, 15.501], [8.559, 2.531, 20.419], [9.564, 7.756, 21.95], [2.014, 4.41, 17.621], [9.954, 7.056, 16.525], [7.253, 7.766, 19.829], [4.311, 7.758, 21.94], [4.458, 0.743, 18.79], [6.686, 5.512, 17.055], [0.526, 0.518, 18.657], [0.278, 10.047, 14.775], [4.928, 9.64, 14.174], [3.663, 6.906, 10.244], [9.135, 0.685, 13.844], [5.747, 4.456, 14.108], [7.565, 1.24, 15.267], [7.881, 4.852, 12.238], [6.046, 4.827, 12.273], [7.518, 9.152, 14.59], [5.715, 7.251, 14.277], [3.509, 3.565, 17.01], [7.391, 9.751, 16.795], [0.273, 7.477, 14.498], [2.273, 9.623, 16.984], [3.308, 3.534, 15.006], [2.185, 4.406, 19.484], [2.131, 5.577, 14.005], [5.379, 9.821, 16.13], [6.327, 2.706, 15.171], [5.422, 2.854, 16.618], [2.526, 1.902, 17.379]]}, "structure_after_r2SCAN": {"cell_angstrom": [10.5, 10.5, 29.0], "elements": "O O O O Si Si O Si Si Si Si O O Si O O O O Si O O O Si O O O Si Si O Si Si Si Si O O O O Si O O O Si O Si O O O O Si O O O O O O Si Si O Si O O O O O Si O O O O Si O O Hf O O O O O O O O O O O O O O Hf O Hf O Hf O O Hf O O O O O Hf Hf O Hf O O O O O Hf O Hf Hf Hf O Hf O Hf O Hf O O O O O O Hf Hf Hf O Hf O O O Hf Hf Hf O O O O Hf Hf O O Ce O O Ce O Ce O O O Ti O O Ti Ce O O O Ti O O Ti O O", "tags": "111001101011111101001001001001000101011101111011100000110100111010100101112111121122211222112212121121212222222112221212121211122212112121121112111111111111111111111111", "positions_angstrom": [[1.756, 5.389, 11.08], [7.119, 4.771, 18.882], [3.078, 10.11, 12.92], [1.158, 9.436, 7.121], [10.282, 9.322, 7.928], [8.893, 6.316, 12.218], [3.348, 8.064, 15.307], [3.871, 9.848, 6.436], [3.545, 2.436, 14.205], [7.702, 5.45, 6.387], [3.989, 0.157, 9.341], [6.148, 6.278, 10.899], [2.031, 7.736, 12.185], [7.367, 7.873, 14.37], [6.967, 1.161, 10.478], [4.103, 5.849, 12.492], [6.388, 6.367, 6.188], [0.952, 0.716, 12.308], [8.786, 3.986, 8.78], [4.925, 8.612, 6.266], [10.283, 4.549, 9.24], [4.45, 1.598, 8.757], [5.206, 7.167, 6.948], [10.502, 5.5, 15.516], [5.641, 7.363, 8.514], [8.546, 9.056, 5.348], [2.734, 8.37, 16.82], [4.771, 2.083, 7.244], [7.656, 3.997, 5.652], [1.197, 5.026, 9.682], [1.164, 9.407, 5.51], [3.706, 4.853, 7.844], [9.131, 0.048, 5.75], [4.781, 4.954, 9.042], [3.899, 6.18, 6.908], [8.156, 3.434, 10.107], [9.299, 10.493, 7.38], [7.372, 2.529, 11.212], [5.225, 9.825, 9.954], [6.018, 3.34, 11.626], [9.624, 7.906, 7.467], [9.3, 8.711, 10.754], [9.242, 5.834, 17.73], [0.63, 6.2, 14.201], [6.08, 10.051, 12.428], [0.422, 7.996, 5.101], [2.9, 0.572, 10.472], [7.783, 9.208, 10.498], [5.11, 6.435, 9.724], [3.931, 3.467, 7.012], [6.352, 2.299, 7.112], [4.395, 0.877, 6.2], [0.125, 0.099, 5.044], [2.744, 9.601, 5.251], [5.098, 1.901, 14.241], [2.524, 0.902, 12.035], [9.46, 7.758, 5.831], [9.894, 9.245, 12.163], [7.792, 2.586, 6.458], [8.871, 6.288, 5.611], [7.823, 4.189, 15.936], [8.324, 2.185, 12.482], [9.313, 7.054, 10.804], [8.246, 1.367, 5.468], [6.518, 10.155, 10.888], [8.867, 2.793, 7.669], [3.1, 2.329, 12.606], [2.251, 5.004, 8.542], [7.91, 5.144, 7.992], [2.916, 6.546, 11.612], [3.472, 9.816, 8.023], [10.292, 9.239, 9.54], [2.59, 1.241, 19.359], [1.37, 7.535, 17.116], [1.546, 9.957, 24.049], [7.562, 1.137, 18.621], [10.267, 5.806, 12.896], [8.067, 7.08, 15.6], [5.725, 6.872, 20.015], [6.789, 6.459, 24.052], [2.942, 9.918, 20.331], [2.666, 1.316, 14.953], [1.861, 8.207, 22.232], [9.604, 9.962, 24.0], [9.601, 6.466, 24.007], [5.742, 9.505, 20.028], [3.829, 8.053, 17.963], [5.642, 1.209, 23.621], [4.391, 4.716, 22.039], [8.233, 6.463, 22.53], [5.958, 2.937, 20.677], [4.093, 8.232, 19.884], [4.391, 1.21, 22.034], [7.117, 4.711, 22.236], [5.548, 4.763, 20.213], [7.116, 1.211, 22.236], [3.083, 6.4, 20.347], [4.347, 6.469, 23.997], [8.364, 6.516, 20.44], [8.073, 7.462, 12.999], [5.645, 4.711, 23.624], [9.666, 3.974, 16.553], [7.115, 8.211, 22.239], [6.012, 1.101, 20.026], [1.864, 1.209, 22.232], [9.643, 1.211, 22.046], [9.603, 2.961, 24.001], [6.79, 9.961, 24.052], [1.862, 4.713, 22.227], [2.979, 9.959, 22.516], [4.348, 9.962, 23.989], [9.337, 1.313, 19.653], [1.115, 9.251, 13.194], [0.399, 1.209, 23.627], [9.642, 4.713, 22.047], [5.641, 8.21, 23.625], [9.681, 3.184, 18.342], [0.399, 4.71, 23.628], [4.255, 4.356, 18.822], [0.396, 8.208, 23.63], [9.406, 9.319, 16.975], [1.545, 6.456, 24.05], [8.378, 10.002, 20.375], [1.546, 2.963, 24.043], [0.587, 5.272, 19.783], [7.237, 8.028, 17.992], [4.075, 6.091, 14.636], [2.982, 6.461, 22.519], [8.231, 9.961, 22.528], [4.348, 2.962, 23.988], [9.186, 4.777, 19.705], [6.79, 2.96, 24.048], [4.615, 5.666, 16.498], [2.509, 3.022, 20.312], [8.233, 2.96, 22.527], [1.327, 1.009, 16.371], [2.98, 2.962, 22.514], [10.328, 2.306, 15.608], [8.625, 2.96, 20.507], [9.644, 8.208, 22.046], [2.116, 4.791, 17.687], [9.998, 7.422, 16.598], [7.34, 8.196, 19.952], [4.391, 8.209, 22.036], [4.502, 1.218, 18.903], [6.75, 5.886, 17.138], [0.609, 0.92, 18.754], [0.354, 10.366, 14.782], [4.941, 9.903, 14.288], [3.652, 6.996, 10.226], [9.191, 0.957, 13.975], [5.818, 4.719, 14.146], [7.608, 1.547, 15.353], [7.93, 5.034, 12.263], [6.092, 5.001, 12.305], [7.562, 9.473, 14.632], [5.759, 7.549, 14.347], [3.584, 3.892, 17.101], [7.438, 10.098, 16.916], [0.308, 7.776, 14.549], [2.321, 9.932, 16.977], [3.411, 3.831, 15.038], [2.265, 4.862, 19.553], [2.162, 5.868, 14.106], [5.437, 10.09, 16.247], [6.376, 3.027, 15.256], [5.483, 3.156, 16.705], [2.573, 2.258, 17.445]]}, "run_times": ["melt and quench of 2 cells with the learned potential PET-MAD, 64 runs (168 atoms): 2,435 to 5,540 s each on 4 vCPUs (AMD EPYC, Intel Xeon).", "r²SCAN relaxation, 128 runs (168 atoms): 388 to 6,854 s each on 16 vCPUs (AMD EPYC, Intel Xeon).", "HSE06 single point, 3 runs (168 atoms): 588 to 840 s each on 16 vCPUs (AMD EPYC)."]}